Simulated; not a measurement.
{"formula": "Y3Ir2Ge3", "space_group": "Cmcm", "property": "vacancy", "of": {"defect": "Y vacancy", "site": ["Y", "8f", 0, 0.415, 0.1099], "charge": 0}, "method": {"name": "r²SCAN supercell, relaxed in a fixed cell", "program": "dft", "known_error": "In 25 pure metals the vacancy's energy was 0.3 eV from the measured one on average and up to 1.1 eV off; no alloy or metallic compound was checked, and of magnetic compounds only two oxides, whose O vacancies were 0.3 and 0.9 eV too high."}, "notes": ["It is in a supercell of 80 atoms that repeats every 10.5 Å.", "In the compound the chemical potential of Y is at most its element's, and wherever it is lower, the vacancy costs less by as much.", "An element's sites are numbered in the order in which the structure lists them.", "The values leave out spin–orbit coupling."], "structure": {"cell": {"a": 4.296, "b": 10.48, "c": 14.302}, "sites": [["Y", "4c", 0, 0.1409, 0.25], ["Y", "8f", 0, 0.415, 0.1099], ["Ir", "8f", 0, 0.2998, 0.6019], ["Ge", "4c", 0, 0.8411, 0.25], ["Ge", "8f", 0, 0.1254, 0.0355]], "relaxed_in": "r²SCAN", "starting_structure": "a calculated one from the Materials Cloud three-dimensional crystals database, as copied in the data set Massive Atomic Diversity"}, "values": {"formation_energy_with_its_atom_put_in_its_element_eV": 3.96, "the_same_with_no_atom_moved_eV": 4.25, "element_as": "hcp Y (space group P6_3/mmc, ferromagnetic in r²SCAN, unlike the real metal; the moments lower that metal by about 40 meV per Y atom)", "change_of_net_moment_muB": 0.0}, "ground_state": {"method": "r²SCAN", "program": "dft", "energy_above_hull_meV_per_atom": 0, "magnetic_order": "none"}, "notes_on_the_results": {"notes": ["Of the sites that DFT relaxed, the cheapest is Y2.", "Relaxing moves the nearest atoms: 4 Ir by up to 0.19 Å outwards; 7 Ge by between 0.12 Å inwards and 0.02 Å outwards; 1 Y by 0.13 Å inwards.", "A learned potential (PET-OMat) gave DFT its first guesses, and found no other low minimum by pushing the atoms around this vacancy. Also relaxed: Y1, 0.15 eV higher (its largest move is Ge's 0.18 Å). That comparison is only on the relaxation's coarser k-points."]}, "run_times": {"this_property": ["The learned potential PET-OMat, relaxations of a supercell with a vacancy (79 atoms, 2 defect positions): 36 s on 16 vCPUs (AMD EPYC).", "r²SCAN relaxation in a fixed cell, 3 runs (18 k-points): from 1.8 min (80 atoms, 5 steps) to 3.0 min (79 atoms, 6 steps) on 16 vCPUs (Intel Xeon), summing to 6.5 min.", "r²SCAN single point, 8 runs: from 69 s (79 atoms, 18 k-points) to 4.0 min (79 atoms, 96 k-points) on 16 vCPUs (Intel Xeon), summing to 21 min.", "r²SCAN single point (16 atoms, 90 k-points): 48 s on 4 vCPUs (Intel Xeon).", "Together these used 7.5 vCPU-hours.", "Its runs, timed or not, include those on the perfect crystal, but not any shared ones behind its element's energy."]}}